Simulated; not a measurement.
{"formula": "Ca3AgAu6Ge4", "space_group": "Imm2", "property": "Bader charges", "method": {"name": "r²SCAN, with Bader's analysis of the density", "program": "our DFT code", "known_error": "In our tests on over 100 crystals, our DFT code's and VASP's mean charges of an element differed by 0.01 e in the median, and by about 0.3 e at most, in perchlorates, where our DFT code's match a calculation with all the electrons."}, "notes": ["Sites are numbered by element in the order of the structure's list, and are given only where an element's atoms differ by 0.05 e or more.", "A Bader charge is not an oxidation state: in a salt it's usually smaller, and in an alloy it also counts how the atoms share the space.", "Our own script averages the atoms' charges, and gives any maximum of the density on a bond between two like atoms of a non-metal or metalloid to those atoms.", "Electrons between the atoms, as in an electride, count as an atom's unless the density has a maximum there.", "The values leave out spin–orbit coupling."], "structure": {"cell": {"a": 4.426, "b": 13.209, "c": 9.588}, "sites": [["Ca", "2a", 0, 0, 0], ["Ca", "4d", 0, 0.3074, 0.0024], ["Ag", "2b", 0, 0.5, 0.1961], ["Au", "2a", 0, 0, 0.5017], ["Au", "2b", 0, 0.5, 0.8125], ["Au", "4d", 0, 0.1341, 0.7388], ["Au", "4d", 0, 0.3423, 0.6178], ["Ge", "4d", 0, 0.1324, 0.2756], ["Ge", "4d", 0, 0.3203, 0.3551]], "relaxed_in": "r²SCAN", "starting_structure": "a calculated one, made by putting other elements into a structure from the Materials Project or the Crystallography Open Database and relaxing it with the learned potential PET-OMat"}, "values": {"mean_charges_e": {"Ca": 1.45, "Ag": -0.01, "Au": -0.69, "Ge": -0.05}, "charges_of_unlike_sites_e": {"Au1": -0.54, "Au2": -0.5, "Au3": -0.73, "Au4": -0.82}, "mean_basin_volumes_Å3": {"Ca": 13.6, "Ag": 18.8, "Au": 24.0, "Ge": 19.2}}, "ground_state": {"method": "r²SCAN", "program": "our DFT code", "energy_above_hull_meV_per_atom": 20, "magnetic_order": "none"}, "run_times": {"this_property": ["Our DFT code, r²SCAN single point with Bader charges (14 atoms, 324 k-points): 30 s on 16 vCPUs (AMD EPYC)."]}}